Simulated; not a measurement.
{"formula": "BaNd2ZnO5", "space_group": "I4/mcm", "property": "formation and cohesive energy", "units": {"formation energy": "eV per atom"}, "notes": ["The measured volume is a single paper's, mostly at room temperature, and other papers' can differ from it by 1 or 2%.", "These energies are for 0 K, without zero-point motion, and without spin–orbit coupling unless their method names it.", "The starting structure is a measured one from the Crystallography Open Database, with 18 atoms in the primitive cell.", "Our PAW files hold the 4f electrons of Nd in the core, as those of a trivalent ion, so its 4f moments and levels are left out unless a method treats that shell by name.", "A method without structure_from relaxed the crystal itself. Its time sums all of its runs on this crystal, with any search of magnetic orders. A method with structure_from starts from that ground state, whose runs its time leaves out, and so does one with relaxed_again_from, which then relaxes the crystal by its own method. Runs on elements and free atoms, which many crystals share, are mostly left out too. Machines differ, so like runs' times can differ severalfold. K-points are counted before symmetry."], "calculated": {"the local density approximation": [{"method": "LDA", "program": "dft", "notes": ["Its PAW files were made for PBE, and in tests two programs' LDA formation energies typically differed by 0.01 eV per atom, and by 0.02 in oxides."], "values": {"formation energy": -3.092}, "volume_above_measured_percent": -5.1, "vCPU_hours": 0.067, "longest_run": "LDA relaxation (18 atoms, 36 k-points, 7 steps): 21 s on 4 vCPUs (AMD EPYC)"}], "GGAs": [{"method": "BLYP", "program": "dft", "values": {"formation energy": -2.839}, "volume_above_measured_percent": 6.4, "vCPU_hours": 0.072, "longest_run": "BLYP relaxation (18 atoms, 32 k-points, 7 steps): 23 s on 4 vCPUs (AMD EPYC)"}, {"method": "PBE", "program": "dft", "values": {"formation energy": -2.731}, "volume_above_measured_percent": 2.3, "vCPU_hours": 0.062, "longest_run": "PBE relaxation (18 atoms, 32 k-points, 8 steps): 20 s on 4 vCPUs (AMD EPYC)"}, {"method": "PBEsol", "program": "dft", "values": {"formation energy": -2.831}, "volume_above_measured_percent": -2.1, "vCPU_hours": 0.061, "longest_run": "PBEsol relaxation (18 atoms, 32 k-points, 7 steps): 19 s on 4 vCPUs (AMD EPYC)"}, {"method": "revPBE", "program": "dft", "values": {"formation energy": -2.578}, "volume_above_measured_percent": 4.7, "vCPU_hours": 0.079, "longest_run": "revPBE relaxation (18 atoms, 32 k-points, 7 steps): 24 s on 4 vCPUs (AMD EPYC)"}, {"method": "RPBE", "program": "dft", "values": {"formation energy": -2.561}, "volume_above_measured_percent": 5.6, "vCPU_hours": 0.068, "longest_run": "RPBE relaxation (18 atoms, 32 k-points, 7 steps): 23 s on 4 vCPUs (AMD EPYC)"}], "GGAs with dispersion forces": [{"method": "PBE+D3", "program": "dft", "values": {"formation energy": -2.828}, "volume_above_measured_percent": -0.1, "vCPU_hours": 0.064, "longest_run": "PBE+D3 relaxation (18 atoms, 32 k-points, 7 steps): 20 s on 4 vCPUs (AMD EPYC)"}, {"method": "revPBE+D3", "program": "dft", "values": {"formation energy": -2.758}, "volume_above_measured_percent": 0.1, "vCPU_hours": 0.066, "longest_run": "revPBE+D3 relaxation (18 atoms, 32 k-points, 7 steps): 18 s on 4 vCPUs (AMD EPYC)"}], "meta-GGAs": [{"method": "r²SCAN", "program": "dft", "values": {"formation energy": -3.039}, "volume_above_measured_percent": 0.0, "vCPU_hours": 0.062, "longest_run": "r²SCAN single point (18 atoms, 32 k-points, spin-polarised): 11 s on 4 vCPUs (AMD EPYC)"}, {"method": "r²SCAN+D3", "program": "dft", "values": {"formation energy": -3.088}, "volume_above_measured_percent": -1.1, "vCPU_hours": 0.076, "longest_run": "r²SCAN+D3 single point with band energies (18 atoms, 32 k-points, bands at 42 k-points): 15 s on 4 vCPUs (AMD EPYC)"}, {"method": "r²SCAN+D4", "program": "dft", "values": {"formation energy": -3.09}, "volume_above_measured_percent": -0.7, "vCPU_hours": 0.066, "longest_run": "r²SCAN+D4 single point with band energies (18 atoms, 32 k-points, bands at 42 k-points): 14 s on 4 vCPUs (AMD EPYC)"}, {"method": "r²SCAN+rVV10", "program": "dft", "values": {"formation energy": -3.109}, "volume_above_measured_percent": -1.2, "vCPU_hours": 0.077, "longest_run": "r²SCAN+rVV10 single point (18 atoms, 32 k-points, spin-polarised): 9 s on 4 vCPUs (AMD EPYC)"}], "hybrid functionals": [{"method": "B3LYP", "program": "dft", "values": {"formation energy": -3.002}, "volume_above_measured_percent": 3.4, "vCPU_hours": 0.75, "longest_run": "B3LYP relaxation (18 atoms, 16 k-points, 5 steps): 88 s on 16 vCPUs (AMD EPYC)"}, {"method": "HSE06", "program": "dft", "values": {"formation energy": -2.854}, "volume_above_measured_percent": -0.3, "vCPU_hours": 0.64, "longest_run": "HSE06 relaxation (18 atoms, 16 k-points, 4 steps): 92 s on 16 vCPUs (AMD EPYC)"}, {"method": "HSE06+D3", "program": "dft", "values": {"formation energy": -2.981}, "volume_above_measured_percent": -3.4, "vCPU_hours": 0.72, "longest_run": "HSE06+D3 relaxation (18 atoms, 16 k-points, 6 steps): 1.8 min on 16 vCPUs (AMD EPYC)"}, {"method": "HSEsol", "program": "dft", "values": {"formation energy": -2.951}, "volume_above_measured_percent": -3.1, "vCPU_hours": 0.95, "longest_run": "HSEsol relaxation (18 atoms, 16 k-points, 6 steps): 2.7 min on 16 vCPUs (AMD EPYC)"}, {"method": "PBE0", "program": "dft", "values": {"formation energy": -2.887}, "volume_above_measured_percent": -0.3, "vCPU_hours": 0.88, "longest_run": "PBE0 relaxation (18 atoms, 16 k-points, 4 steps): 2.0 min on 16 vCPUs (Intel Xeon)"}, {"method": "r²SCAN0", "program": "dft", "values": {"formation energy": -3.097}, "volume_above_measured_percent": -1.2, "vCPU_hours": 0.94, "longest_run": "r²SCAN0 relaxation (18 atoms, 16 k-points, 6 steps): 2.5 min on 16 vCPUs (AMD EPYC)"}, {"method": "r²SCANh", "program": "dft", "values": {"formation energy": -3.063}, "volume_above_measured_percent": -0.5, "vCPU_hours": 0.88, "longest_run": "r²SCANh relaxation (18 atoms, 16 k-points, 5 steps): 1.9 min on 16 vCPUs (AMD EPYC)"}]}}